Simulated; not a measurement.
{"series": "Wet etching by H₂O₂, as an oxidant, with 3 further water molecules: Ge(SiH₃)–H, with H or F on the centre", "what_changes": "the number of F groups on the centre", "about": "These values are gathered from the members' own records, and the series may have further members that aren't given here. A pair of members is compared in the methods that have both. The methods disagree on it if two put it in opposite orders, each by more than any stated margin, and it's otherwise too close to tell if one is within that margin. Signs are counted likewise. A percentage is null where the mean size is within the margin. Agreement between methods doesn't show that they're right.", "quantities": [{"quantity": "the free-energy barrier at 25 °C, in kJ/mol, as the largest rise from the separate reactants, their complex or an intermediate", "methods_and_checks": ["Each cluster is a free molecule, whose name gives the bond that breaks after a dash, or as atoms 1 and 2 of its SMILES, and one step's rate isn't a film's etch rate. The functionals' values are def2-TZVPD single points by PySCF 2.15.1, in SMD water unless another continuum is named, on B3LYP-D4's structures, which a learned potential proposed, and with B3LYP-D4's vibrations. Any CCSD(T) is Psi4 1.11's DLPNO, with MP2's correction to the basis limit and ωB97M-V's solvation. The separate reactants are the cluster alone, and the etchant with its waters, each at 1 mol/L but for water, which is pure. Every method's barrier is along the path whose top is the lowest found by ωB97M-V, though it may start from a minimum beside that path, and every method's highest free energy is on that same path, which needn't be the lowest by the other methods. These calculations missed their check against measurements. ωB97M-V's barriers are 13 kJ/mol (17%) off on average for molecules in water, and order 49 of 53 clearly different pairs rightly, but its differences are about as far off as the measured ones are large. Against films' etch rates it's 27 kJ/mol (30%) off for Si, Ge and their compounds, and 44 (54%) too low for metals' oxides. It orders only 24 of 35 clear pairs of films rightly, and wrongly makes nitride faster than silica in dilute HF, and Ge slower than Si in H₂O₂.", "In our oxidations by peroxides, ωB97M-V is on average 14 kJ/mol (about 12% of the barrier) above CCSD(T) at 100 highest saddles whose O–O is over 1.7 Å, by up to 49, but on average level with it at 292 shorter ones. So a barrier with a long O–O is probably too high, and its choice between two mechanisms with unlike O–O lengths is unreliable.", "The products' complex is the lowest oxidised form that was found, which may lie further steps beyond the last saddle."], "members": [{"member": "GeH₂(SiH₃)–H", "note": "Oxidation in one step. Its record lists a doubt.", "ωB97M-V": 168.8, "PBE0-D3(BJ)": 131.5, "r²SCAN-D4": 92.1, "LC-ωPBE-D3(BJ)": 191.9, "CCSD(T)": 139.7, "ωB97M-V in C-PCM": 175.1}, {"member": "GeH(SiH₃)F–H", "note": "Oxidation in several steps. Its record lists a doubt.", "ωB97M-V": 140.9, "PBE0-D3(BJ)": 127.1, "r²SCAN-D4": 96.8, "LC-ωPBE-D3(BJ)": 161.4, "CCSD(T)": 148.2, "ωB97M-V in C-PCM": 141.8}, {"member": "Ge(SiH₃)F₂–H", "note": "Oxidation in several steps.", "ωB97M-V": 131.4, "PBE0-D3(BJ)": 117.4, "r²SCAN-D4": 82.1, "LC-ωPBE-D3(BJ)": 154.0, "ωB97M-V in C-PCM": 131.9}], "agreement": {"margin": 4.0, "all methods": {"on_each_member's_sign": {"agree": 3, "disagree": 0}, "on_each_pair's_order": {"agree": 2, "disagree": 1}}, "PBE0-D3(BJ) against ωB97M-V": {"on_each_member's_sign": {"agree": 3, "disagree": 0}, "on_each_pair's_order": {"agree": 3, "disagree": 0}, "mean_difference": -21.7, "mean_absolute_difference_as_percent_of_the_mean_size": 14.8, "mean_absolute_difference_in_changes_between_members_as_percent_of_their_mean_size": 62.8}, "r²SCAN-D4 against ωB97M-V": {"on_each_member's_sign": {"agree": 3, "disagree": 0}, "on_each_pair's_order": {"agree": 2, "disagree": 1}, "mean_difference": -56.7, "mean_absolute_difference_as_percent_of_the_mean_size": 38.6, "mean_absolute_difference_in_changes_between_members_as_percent_of_their_mean_size": 87.2}, "LC-ωPBE-D3(BJ) against ωB97M-V": {"on_each_member's_sign": {"agree": 3, "disagree": 0}, "on_each_pair's_order": {"agree": 3, "disagree": 0}, "mean_difference": 22.1, "mean_absolute_difference_as_percent_of_the_mean_size": 15.0, "mean_absolute_difference_in_changes_between_members_as_percent_of_their_mean_size": 7.0}, "ωB97M-V in C-PCM against ωB97M-V": {"on_each_member's_sign": {"agree": 3, "disagree": 0}, "on_each_pair's_order": {"agree": 3, "disagree": 0}, "mean_difference": 2.57, "mean_absolute_difference_as_percent_of_the_mean_size": 1.7, "mean_absolute_difference_in_changes_between_members_as_percent_of_their_mean_size": 15.5}, "CCSD(T) against ωB97M-V": {"on_each_member's_sign": {"agree": 2, "disagree": 0}, "on_each_pair's_order": {"agree": 0, "disagree": 1}, "mean_difference": -10.9, "mean_absolute_difference_as_percent_of_the_mean_size": 11.8, "mean_absolute_difference_in_changes_between_members_as_percent_of_their_mean_size": 130.5}}}, {"quantity": "the path's highest free energy above the separate reactants at 25 °C, in kJ/mol", "methods_and_checks": ["Each cluster is a free molecule, whose name gives the bond that breaks after a dash, or as atoms 1 and 2 of its SMILES, and one step's rate isn't a film's etch rate. The functionals' values are def2-TZVPD single points by PySCF 2.15.1, in SMD water unless another continuum is named, on B3LYP-D4's structures, which a learned potential proposed, and with B3LYP-D4's vibrations. Any CCSD(T) is Psi4 1.11's DLPNO, with MP2's correction to the basis limit and ωB97M-V's solvation. The separate reactants are the cluster alone, and the etchant with its waters, each at 1 mol/L but for water, which is pure. Every method's barrier is along the path whose top is the lowest found by ωB97M-V, though it may start from a minimum beside that path, and every method's highest free energy is on that same path, which needn't be the lowest by the other methods. These calculations missed their check against measurements. ωB97M-V's barriers are 13 kJ/mol (17%) off on average for molecules in water, and order 49 of 53 clearly different pairs rightly, but its differences are about as far off as the measured ones are large. Against films' etch rates it's 27 kJ/mol (30%) off for Si, Ge and their compounds, and 44 (54%) too low for metals' oxides. It orders only 24 of 35 clear pairs of films rightly, and wrongly makes nitride faster than silica in dilute HF, and Ge slower than Si in H₂O₂.", "In our oxidations by peroxides, ωB97M-V is on average 14 kJ/mol (about 12% of the barrier) above CCSD(T) at 100 highest saddles whose O–O is over 1.7 Å, by up to 49, but on average level with it at 292 shorter ones. So a barrier with a long O–O is probably too high, and its choice between two mechanisms with unlike O–O lengths is unreliable.", "The products' complex is the lowest oxidised form that was found, which may lie further steps beyond the last saddle."], "members": [{"member": "GeH₂(SiH₃)–H", "ωB97M-V": 168.8, "PBE0-D3(BJ)": 131.5, "r²SCAN-D4": 92.1, "LC-ωPBE-D3(BJ)": 191.9, "CCSD(T)": 139.7, "ωB97M-V in C-PCM": 175.1}, {"member": "GeH(SiH₃)F–H", "ωB97M-V": 140.9, "PBE0-D3(BJ)": 127.1, "r²SCAN-D4": 96.8, "LC-ωPBE-D3(BJ)": 161.4, "CCSD(T)": 148.2, "ωB97M-V in C-PCM": 141.8}, {"member": "Ge(SiH₃)F₂–H", "ωB97M-V": 131.4, "PBE0-D3(BJ)": 117.4, "r²SCAN-D4": 82.1, "LC-ωPBE-D3(BJ)": 154.0, "ωB97M-V in C-PCM": 131.9}], "agreement": {"margin": 4.0, "all methods": {"on_each_member's_sign": {"agree": 3, "disagree": 0}, "on_each_pair's_order": {"agree": 2, "disagree": 1}}, "PBE0-D3(BJ) against ωB97M-V": {"on_each_member's_sign": {"agree": 3, "disagree": 0}, "on_each_pair's_order": {"agree": 3, "disagree": 0}, "mean_difference": -21.7, "mean_absolute_difference_as_percent_of_the_mean_size": 14.8, "mean_absolute_difference_in_changes_between_members_as_percent_of_their_mean_size": 62.8}, "r²SCAN-D4 against ωB97M-V": {"on_each_member's_sign": {"agree": 3, "disagree": 0}, "on_each_pair's_order": {"agree": 2, "disagree": 1}, "mean_difference": -56.7, "mean_absolute_difference_as_percent_of_the_mean_size": 38.6, "mean_absolute_difference_in_changes_between_members_as_percent_of_their_mean_size": 87.2}, "LC-ωPBE-D3(BJ) against ωB97M-V": {"on_each_member's_sign": {"agree": 3, "disagree": 0}, "on_each_pair's_order": {"agree": 3, "disagree": 0}, "mean_difference": 22.1, "mean_absolute_difference_as_percent_of_the_mean_size": 15.0, "mean_absolute_difference_in_changes_between_members_as_percent_of_their_mean_size": 7.0}, "ωB97M-V in C-PCM against ωB97M-V": {"on_each_member's_sign": {"agree": 3, "disagree": 0}, "on_each_pair's_order": {"agree": 3, "disagree": 0}, "mean_difference": 2.57, "mean_absolute_difference_as_percent_of_the_mean_size": 1.7, "mean_absolute_difference_in_changes_between_members_as_percent_of_their_mean_size": 15.5}, "CCSD(T) against ωB97M-V": {"on_each_member's_sign": {"agree": 2, "disagree": 0}, "on_each_pair's_order": {"agree": 0, "disagree": 1}, "mean_difference": -10.9, "mean_absolute_difference_as_percent_of_the_mean_size": 11.8, "mean_absolute_difference_in_changes_between_members_as_percent_of_their_mean_size": 130.5}}}, {"quantity": "the free energy of the whole reaction with the neutral reagent, between separate molecules with no explicit water at 25 °C, in kJ/mol", "methods_and_checks": ["Each cluster is a free molecule, whose name gives the bond that breaks after a dash, or as atoms 1 and 2 of its SMILES, and one step's rate isn't a film's etch rate. The functionals' values are def2-TZVPD single points by PySCF 2.15.1, in SMD water unless another continuum is named, on B3LYP-D4's structures, which a learned potential proposed, and with B3LYP-D4's vibrations. Any CCSD(T) is Psi4 1.11's DLPNO, with MP2's correction to the basis limit and ωB97M-V's solvation. The separate reactants are the cluster alone, and the etchant with its waters, each at 1 mol/L but for water, which is pure.", "Against eight measured equilibria, ωB97M-V's net reactions are 28 kJ/mol (109%) too favourable for the four in which HF replaces a borate's OH, and 6 (47%) off on average for the rest."], "members": [{"member": "GeH₂(SiH₃)–H", "ωB97M-V": -351.4, "PBE0-D3(BJ)": -346.1, "r²SCAN-D4": -346.3, "LC-ωPBE-D3(BJ)": -351.9, "CCSD(T)": -360.5, "ωB97M-V in C-PCM": -344.6}, {"member": "GeH(SiH₃)F–H", "ωB97M-V": -377.6, "PBE0-D3(BJ)": -373.0, "r²SCAN-D4": -375.8, "LC-ωPBE-D3(BJ)": -378.1, "CCSD(T)": -388.0, "ωB97M-V in C-PCM": -372.7}, {"member": "Ge(SiH₃)F₂–H", "ωB97M-V": -381.8, "PBE0-D3(BJ)": -377.0, "r²SCAN-D4": -381.1, "LC-ωPBE-D3(BJ)": -381.9, "CCSD(T)": -393.4, "ωB97M-V in C-PCM": -379.2}], "agreement": {"margin": 4.0, "all methods": {"on_each_member's_sign": {"agree": 3, "disagree": 0}, "on_each_pair's_order": {"agree": 2, "disagree": 0, "too_close_to_tell": 1}}, "PBE0-D3(BJ) against ωB97M-V": {"on_each_member's_sign": {"agree": 3, "disagree": 0}, "on_each_pair's_order": {"agree": 2, "disagree": 0, "too_close_to_tell": 1}, "mean_difference": 4.9, "mean_absolute_difference_as_percent_of_the_mean_size": 1.3, "mean_absolute_difference_in_changes_between_members_as_percent_of_their_mean_size": 2.3}, "r²SCAN-D4 against ωB97M-V": {"on_each_member's_sign": {"agree": 3, "disagree": 0}, "on_each_pair's_order": {"agree": 3, "disagree": 0}, "mean_difference": 2.53, "mean_absolute_difference_as_percent_of_the_mean_size": 0.7, "mean_absolute_difference_in_changes_between_members_as_percent_of_their_mean_size": 14.5}, "LC-ωPBE-D3(BJ) against ωB97M-V": {"on_each_member's_sign": {"agree": 3, "disagree": 0}, "on_each_pair's_order": {"agree": 2, "disagree": 0, "too_close_to_tell": 1}, "mean_difference": -0.367, "mean_absolute_difference_as_percent_of_the_mean_size": 0.1, "mean_absolute_difference_in_changes_between_members_as_percent_of_their_mean_size": 1.3}, "CCSD(T) against ωB97M-V": {"on_each_member's_sign": {"agree": 3, "disagree": 0}, "on_each_pair's_order": {"agree": 3, "disagree": 0}, "mean_difference": -10.4, "mean_absolute_difference_as_percent_of_the_mean_size": 2.8, "mean_absolute_difference_in_changes_between_members_as_percent_of_their_mean_size": 8.2}, "ωB97M-V in C-PCM against ωB97M-V": {"on_each_member's_sign": {"agree": 3, "disagree": 0}, "on_each_pair's_order": {"agree": 3, "disagree": 0}, "mean_difference": 4.77, "mean_absolute_difference_as_percent_of_the_mean_size": 1.3, "mean_absolute_difference_in_changes_between_members_as_percent_of_their_mean_size": 13.8}}}]}